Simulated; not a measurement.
{"formula": "K2BePo2", "space_group": "Ibam", "property": "electric field gradients and quadrupole couplings", "method": {"name": "r²SCAN+rVV10", "program": "dft", "known_error": "In our tests on 74 crystals, 83 quadrupole couplings of various elements lay typically 10% from the measured ones, and within 25% four times in five, though small ones can be far off."}, "notes": ["The gradients are for atoms at rest. Vzz is the tensor's principal value of largest size. A coupling is the size of eQVzz/h, for the isotope's tabulated quadrupole moment Q (Stone, IAEA, INDC(NDS)-0833, 2021).", "Spin–orbit coupling is left out, which can move the gradients at and beside Po. In our tests it moved some heavy elements' by next to nothing, and Bi's in Bi₂Se₃ by over half.", "We haven't compared a gradient at Po with measurement, so the known error doesn't cover it.", "The remaining notes are on the crystal's structure and ground state.", "Nearly all the compounds of Po from which the hull is built are copies of like elements' compounds, so a missing competing phase is likelier than usual.", "Without spin–orbit coupling, the gap in r²SCAN+rVV10 of a compound of Pb, Bi or Po can be far wider than the real one, as it is in PbTe and Bi₂Te₃.", "With spin–orbit coupling a gap in r²SCAN+rVV10 is usually too narrow, so it needn't be nearer the real one than the gap without."], "caution": "Some of these results are doubtful; see the notes after them.", "structure": {"cell": {"a": 7.272, "b": 14.065, "c": 6.799}, "sites": [["K", "8j", 0.1806, 0.3595, 0], ["Be", "4a", 0, 0, 0.25], ["Po", "8j", 0.1828, 0.1035, 0]], "relaxed_in": "r²SCAN+rVV10", "starting_structure": "a guess, made by putting other elements into another crystal's structure, with its cell estimated from like compounds, by learned potentials and a fit to DFT's volumes"}, "values": {"sites": {"K": {"Vzz_1e21_V_per_m2": 0.84, "asymmetry": 0.99, "isotope": "39K", "quadrupole_coupling_size_MHz": 1.22, "highest_NQR_line_MHz": 0.703}, "Be": {"Vzz_1e21_V_per_m2": -0.025, "asymmetry": 0.82, "isotope": "9Be", "quadrupole_coupling_size_MHz": 0.033, "highest_NQR_line_MHz": 0.018}, "Po": {"Vzz_1e21_V_per_m2": -39.9, "asymmetry": 0.13}}}, "ground_state": {"method": "r²SCAN+rVV10", "program": "dft", "energy_above_hull_meV_per_atom": 0, "magnetic_order": "none"}, "notes_on_the_results": {"notes": ["Where the asymmetry is near 1, Vzz's sign and axis say little."]}, "run_times": {"this_property": ["r²SCAN+rVV10 single point with electric field gradients (10 atoms, 135 k-points): 39 s on 4 vCPUs (Intel Xeon)."]}}